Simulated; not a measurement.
{"formula": "Sr2AgGaN", "space_group": "P2_1/m", "property": "band gap", "method": {"name": "HSE06, without phonons or spin–orbit coupling", "program": "dft", "known_error": "In our tests HSE06 closed several narrow gaps, of up to 0.3 eV, and an optical one of 0.75 eV. A zero can also be false where the real crystal has a lower symmetry."}, "notes": ["The calculation keeps the crystal's symmetry, so it could miss a gap that needs orbitals or charges to order, or atoms to pair."], "structure": {"cell": {"a": 7.482, "b": 4.029, "c": 8.655, "beta": 111.82}, "sites": [["Sr", "2e", 0.1781, 0.25, 0.3858], ["Sr", "2e", 0.1918, 0.25, 0.9664], ["Ag", "2e", 0.6706, 0.25, 0.2856], ["Ga", "2e", 0.5544, 0.25, 0.722], ["N", "2e", 0.8243, 0.25, 0.8288]], "relaxed_in": "r²SCAN", "starting_structure": "a calculated one from the Alexandria database"}, "values": {"band_gap_eV": 0.0}, "ground_state": {"method": "r²SCAN", "program": "dft", "energy_above_hull_meV_per_atom": 79, "band_gap_eV": 0.0, "magnetic_order": "none"}, "run_times": {"this_property": ["HSE06 single point with band energies (10 atoms, 72 k-points, bands at 11 k-points): 34 s on 16 vCPUs (Intel Xeon).", "HSE06 single point (10 atoms, 72 k-points): 16 s on 16 vCPUs (AMD EPYC).", "Together these used 13 vCPU-minutes."]}}